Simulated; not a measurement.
{"formula": "MgIn", "space_group": "P4/mmm", "property": "phonon-limited electrical resistivity", "method": {"name": "Harmonic phonons and their coupling to the electrons by linear response in r²SCAN, without spin–orbit coupling, and then the Boltzmann equation, whose result our own script scales to the converged plasma energy", "program": "dft", "known_error": "In our tests it gave 0.35 to 1.6 times the measured resistivities of 37 compounds, and typically 0.85 times."}, "notes": ["The mesh of phonons stands for a supercell 13 Å wide. The electrons' smearing of 0.4 eV, with which the phonons were calculated, can hide a weak charge-density wave. For the sums over the Fermi surface, the phonons and their coupling were interpolated onto a much denser mesh.", "The resistivity that is given without an axis is the inverse of the conductivity's mean over directions, the mean free path is a mean too, and the plasma energy a root mean square.", "In our tests on 20 superconductors, λ in r²SCAN was typically 1.5 times the value inferred from experiment."], "structure": {"cell": {"a": 3.218, "c": 4.38}, "sites": [["Mg", "1a", 0, 0, 0], ["In", "1d", 0.5, 0.5, 0.5]], "relaxed_in": "r²SCAN", "starting_structure": "a measured one from the Crystallography Open Database"}, "values": {"resistivity_300K_microohm_cm": 5.4, "resistivity_by_axis_300K_microohm_cm": {"a": 5.1, "c": 6.2}, "resistivity_rise_300K_percent_per_K": 0.35, "resistivity_77K_microohm_cm": 1.1, "resistivity_of_8nm_wire_along_best_of_three_axes_300K_microohm_cm": 11, "current_weighted_mean_free_path_300K_nm": 16, "drude_lifetime_300K_fs": 9.8, "electronic_thermal_conductivity_by_wiedemann_franz_300K_W_per_m_K": 140, "plasma_energy_eV": 9.6, "plasma_energy_by_axis_eV": {"a": 9.9, "c": 9.1}, "root_mean_square_fermi_speed_1e6_m_per_s": 1.49, "states_of_both_spins_at_fermi_level_per_eV_per_atom": 0.36, "electron_phonon_coupling_lambda": 0.49, "transport_electron_phonon_coupling": 0.43, "phonon_energy_below_which_half_of_the_transport_coupling_lies_meV": 9.7, "phonon_energy_below_which_half_of_the_resistivity_at_77K_lies_meV": 9.2}, "ground_state": {"method": "r²SCAN", "program": "dft", "energy_above_hull_meV_per_atom": 0, "magnetic_order": "none"}, "notes_on_the_results": {"notes": ["In μΩ cm, the resistivity is 1207 times the transport coupling, λ_tr, over the square of the plasma energy in eV, times 0.98 for how fully 300 K excites the phonons, and times 0.99 for the rest: the current favours the states that scatter least, and the bands change within kT of the Fermi level. The rise with temperature and the value at 77 K are by Ziman's formula, which at 77 K lay 10 to 80% above the full Boltzmann equation in our tests.", "The wire is a square one along a, the best of three directions at right angles, whose walls scatter every electron diffusely. Wires in other directions may differ: in our two tests on cubic metals, they gave up to 7% more in NiAl, and about twice as much in ReO₃.", "The mean free path isn't scaled to the converged plasma energy, and its convergence with the mesh for the Fermi surface wasn't checked. With an eighth of the points on the mesh for the Fermi surface, the resistivity comes out 5% higher, and changes by up to 5% along single directions, and the wire's differs by 2%. That is usually mostly the coarser mesh's own error, and no error bar. The full mesh's density of states is within 3% of the converged one. The phonons' own mesh wasn't refined."]}, "run_times": {"this_property": ["r²SCAN single point (2 atoms, 192 k-points): 4 s on 4 vCPUs (AMD EPYC).", "r²SCAN relaxation, 2 runs (2 atoms): 9 s (1,936 k-points, 4 steps) and 11 s (4,500 k-points, 2 steps) on 4 vCPUs (AMD EPYC).", "r²SCAN DFPT electron–phonon coupling with its ground state, Boltzmann resistivity and Eliashberg equations (2 atoms, 864 k-points, 32-point q-mesh, 16,384-point fine k- and q-mesh): 16 min on 16 vCPUs (Intel Xeon).", "Together these used 4.2 vCPU-hours."]}}